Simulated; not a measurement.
{"formula": "BaLaAgSe2S", "space_group": "Cmcm", "property": "point defect", "of": {"defect": "N on Se's site"}, "method": {"name": "HSE06 supercell at one k-point, with the atoms held where r²SCAN+rVV10 left them after a search in PBEsol, and corrected for its size", "program": "VASP 6.6.1, with our DFT code for the band gap and the permittivities, and pydefect 0.10.1 for the correction", "known_error": "Only two deep acceptors' levels were checked, which were 0.06 and 0.13 eV deeper than measured; it binds localised holes less deeply than our study in r²SCAN, by up to 2 eV in the widest gaps."}, "notes": ["Charges from +1 to −1 were calculated, in a supercell of 48 atoms whose images lie 9.6 Å apart. There, at one mean-value k-point, away from Γ, VASP relaxed nine defect structures with PBEsol, and then, with r²SCAN+rVV10, the best at each charge that the defect held. A relaxation stops, often at its first step in the second functional, once it is predicted to gain under 4 meV more in the first or 8 meV in the second, and that gain is counted. One that runs out of steps may have up to 50 meV left. The size correction (after Kumagai and Oba) uses a static permittivity of 12.4 to 15.5 by axis.", "Only the nearest neighbours are listed, so longer bonds may be left out.", "The remaining notes are on the crystal's structure and ground state.", "r²SCAN+rVV10 puts Cu's and Ag's filled d levels too high, so such a compound's gap is typically 0.6 to 1.1 eV too narrow, and can close."], "caution": "Some of these results are doubtful; see the notes after them.", "values": {"host_band_gap_eV": 2.31, "stable_charges": [0, -1], "further_charges_may_be_stable": true, "transition_levels": [{"charges": "0/-1", "above_valence_band_eV": 0.71, "below_conduction_band_eV": 1.6}]}, "structure": {"cell": {"a": 4.343, "b": 14.02, "c": 10.804}, "sites": [["Ag", "4c", 0, 0.4732, 0.25], ["Ba", "4c", 0, 0.7399, 0.25], ["La", "4a", 0, 0, 0], ["Se", "8f", 0, 0.3567, 0.0588], ["S", "4c", 0, 0.0755, 0.25]], "relaxed_in": "r²SCAN+rVV10", "starting_structure": "a calculated one from the Open Quantum Materials Database"}, "ground_state": {"method": "r²SCAN+rVV10", "program": "our DFT code", "energy_above_hull_meV_per_atom": 0, "magnetic_order": "none"}, "notes_on_the_results": {"notes": ["VASP then ran HSE06 on four of the defect's structures and on the perfect cell, with the atoms held. Those are the states that were stable in r²SCAN or might become so, and the hybrid hasn't tested any other charge. The valence-band top is the perfect cell's highest level, moved by r²SCAN's step from its k-point to the true top, and the gap of 2.3 eV is HSE06's by our DFT code.", "As the Fermi level rises through the gap, the defect's charge goes from 0 to −1. (0/−1) lies 0.71 eV above the valence-band top and 1.60 eV below the conduction-band bottom. No positive state was found to be stable in the gap (but no starting structure put a second hole into the first one's distortion).", "Counting from the valence-band top, the study from r²SCAN+rVV10's energies, in the same gap, has (0/−1) at 0.70 eV. That study's energy at a charge of 0 isn't plain r²SCAN's, whose self-interaction tends to spread a carrier. The trapped hole's energy is taken from its orbital, as calculated in the same structure without that carrier.", "At a charge of −1, it has 1 Ag at 2.22 Å and 2 La at 2.24 Å, where Se had 1 Ag at 2.63 Å, 2 La at 3.03 Å and 3 Ba at 3.41 to 3.60 Å (of which 3 Ba are now 3.84 to 3.91 Å away), and lies 0.8 Å off the site. At a charge of 0, with one unpaired electron and 75% of the atoms' spin on one N, it has 1 Ag at 2.19 Å and 2 La at 2.32 to 2.43 Å, where Se had 1 Ag at 2.63 Å, 2 La at 3.03 Å and 3 Ba at 3.41 to 3.60 Å (of which 3 Ba are now 3.93 to 4.08 Å away), and lies 0.8 Å off the site.", "With self-interaction taken out, the study in r²SCAN traps a hole 0.70 eV from the valence-band top, at a charge of 0. Methods can differ by half an eV or more on such a carrier, even on one structure.", "Much of the conduction-band bottom lies on La, whose 4f levels r²SCAN+rVV10 misplaces, so the defect's levels are less sure than usual."]}, "run_times": {"this_property": ["Our DFT code, r²SCAN single point, 2 runs (12 atoms): 12 s (48 k-points) and 18 s (144 k-points) on 4 vCPUs (AMD EPYC).", "Our DFT code, r²SCAN single point with band energies (12 atoms, 48 k-points, bands at 52 k-points): 10 s on 16 vCPUs (AMD EPYC).", "Our DFT code, r²SCAN single point with band energies, 2 runs (12 atoms, 48 k-points): 13 s (bands at 16 k-points) and 14 s (bands at 8 k-points) on 4 vCPUs (AMD EPYC).", "Our DFT code, HSE06 single point with band energies (12 atoms, 48 k-points, bands at 2 k-points): 4.6 min on 16 vCPUs (Intel Xeon).", "Our DFT code, r²SCAN single point with band energies (12 atoms, 81 k-points, bands at 4 k-points): 21 s on 4 vCPUs (Intel Xeon).", "Our DFT code, r²SCAN DFPT Γ-point phonons, permittivity and Born charges with their ground state (12 atoms, 48 k-points, further k-points of its own for the field's response): 55 s on 16 vCPUs (AMD EPYC).", "pydefect, finite-size charge corrections, 15 runs: 2 to 4 s each on 4 vCPUs, summing to 39 s.", "Its runs, timed or not, include those on the perfect crystal, and the semilocal search for the defect's structures."]}}